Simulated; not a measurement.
{"material": "amorphous SiO₂/largely crystalline HfO₂ with an oxide layer of 75% Dy and 25% Sm", "family": "dipole layers between amorphous silica and largely crystalline hafnia", "design": {"dopant": "Dy", "codopant": "Sm", "share": 25}, "added_cations_1e14_per_cm2": {"Dy": 5.44, "Sm": 1.81}, "method": "Learned potentials made this structure. NEP89 quenched the two films, and PET-MAD relaxed them, and then, with every mass set to 25 u, melted the middle of the stack at 5000 K, held it at 3200 K for 4.5 ps, cooled it to 1400 K in 9 ps and then to 100 K, and relaxed it. r²SCAN in our DFT code at 500 eV (PAW, Γ point, dipole correction) then relaxed it for up to 12 steps, towards 0.12 eV/Å. Atoms tagged 0 stayed where the potentials put them, and those tagged 2 moved as one body. The undoped stacks' and crystalline oxides' values were calculated beforehand in our DFT code, with the same PAW files. A threshold shift is the vacuum step of a blank, which is the same stack with a layer of HfO₂, less this stack's. The learned potential is poor for open 4f shells, so it melted Y in place of Dy, and only the DFT relaxation tells the two apart. There Dy is trivalent, with its 4f electrons held in the core, so their levels are left out of the gap. The learned potential is poor for open 4f shells, so it melted Y in place of Sm, and only the DFT relaxation tells the two apart. There Sm is trivalent, with its 4f electrons held in the core, so their levels are left out of the gap.", "check_against_measurements": "This method missed its check: for six elements, differences between mean shifts were 0.32 V off, where 0.25 was allowed and predicting no change gives 0.44. That supports a large change's direction, and not its size. The other quantities are unchecked. Measured with Dy alone, in other stacks: about −0.25 V from a 1 nm cap, of which an unknown share reached the interface (Van Elshocht et al., Journal of Vacuum Science and Technology B 27, 209, 2009). No measured shift was compared for Sm.", "limits": "There is no silicon channel, gate metal or fixed charge, and the layer was put at the interface by hand. The potentials have no explicit long-range electrostatics. PET-MAD's energies favour large dipoles more than r²SCAN's do, so it probably exaggerates differences between layers. The slab's free faces can set its gap. The melt's height is fixed by an assumed volume for each oxide, which the added thickness mostly repeats.", "note": "This is one small glass. Its step scatters from glass to glass by 0.6 to 1.2 V, depending on the layer, so only the mean of many is a prediction. A state's shares are as our DFT code divides it among the atoms, and another division would give other shares.", "caution": "Some of these results are doubtful; see the notes after them.", "zero_of_the_shifts": "The blank only adds HfO₂ to HfO₂, which should shift nothing, yet its vacuum step lies 0.26 ± 0.05 V from that of the stack with no layer, for an unknown cause. So the zero of these shifts is unsure by about that much, and those from the blank were mostly more negative than the measured ones.", "threshold_shift_of_all_cells_V": {"mean": -0.396, "standard_error": 0.062, "cells": 128, "mean_from_the_stack_with_no_layer": -0.131}, "r2SCAN": {"vacuum_step_hafnia_less_silica_eV": -2.276, "slab_gap_eV": 3.062, "highest_filled_state_shares": {"O": 0.95, "Si": 0.01, "Hf": 0.0, "Dy": 0.03, "Sm": 0.01}, "lowest_empty_state_shares": {"O": 0.39, "Si": 0.0, "Hf": 0.61, "Dy": 0.0, "Sm": 0.0}, "threshold_shift_V": 0.683, "largest_force_left_eV_per_angstrom": 0.363, "dopants": {"Dy": {"effective_coordination_number": 4.95, "oxygen_bond_angstrom": 2.254, "share_of_its_oxygens_on_Si": 0.64, "share_of_its_oxygens_on_Hf": 0.36}, "Sm": {"effective_coordination_number": 5.33, "oxygen_bond_angstrom": 2.333, "share_of_its_oxygens_on_Si": 0.18, "share_of_its_oxygens_on_Hf": 0.73}}, "Si_O_Si_bridges": 40, "oxygens_on_one_Si": 16, "O_O_bonds": 0}, "structure_from_the_learned_potentials": {"cell_angstrom": [10.5, 10.5, 29.0], "elements": "O O O Si O O Si O O Si Si Si O O Si Si O Si O Si O Si Si Si O O Si O Si O O O Si Si O O Si O O Si O O Si O O O O O O O O O O Si O Si Si O O Si O O O O O O O O Si O O O O O O O Hf Hf Hf Hf Hf Hf O Hf O Hf O O O O Hf O Hf O O O Hf O O Hf O O O O O O Hf Hf O O O O Hf Hf O O O O O O O O O O Hf O O O O O Hf Hf Hf Hf O Hf O Hf O O O O O Hf O O Dy Dy O O O Dy O Dy Dy O O O O O O Sm Sm Dy", "tags": "10010000100000111011110111110010001010000100001011110011000110000111010121122221211111121222112222112211111121212121211121222121221122221212122111111111111111111111", "positions_angstrom": [[1.425, 9.3, 18.132], [1.394, 6.51, 7.344], [8.62, 4.161, 5.087], [0.217, 6.747, 11.022], [8.257, 10.079, 8.627], [5.277, 7.773, 5.559], [3.845, 8.242, 6.127], [9.301, 0.424, 6.525], [4.349, 2.556, 10.039], [4.896, 7.31, 8.837], [1.675, 0.043, 8.713], [8.517, 4.153, 8.215], [9.757, 8.275, 7.258], [2.667, 0.768, 7.676], [7.446, 0.697, 9.556], [8.945, 4.28, 11.275], [5.569, 8.019, 10.169], [6.628, 7.547, 6.413], [3.873, 6.31, 9.632], [6.388, 9.018, 11.184], [2.727, 0.81, 16.271], [9.2, 8.862, 12.569], [4.367, 3.67, 6.13], [4.261, 6.835, 16.256], [1.422, 10.103, 14.385], [7.523, 4.216, 12.051], [7.253, 3.255, 13.341], [0.055, 8.119, 11.91], [2.022, 5.938, 5.962], [6.277, 7.185, 7.98], [9.725, 10.496, 12.582], [3.202, 4.806, 5.995], [3.911, 0.792, 6.665], [8.727, 9.536, 7.176], [6.719, 2.093, 9.117], [3.847, 7.892, 7.731], [1.194, 0.813, 15.497], [3.892, 2.138, 5.707], [4.679, 3.568, 7.719], [0.535, 7.675, 8.065], [0.061, 2.708, 6.256], [7.885, 1.764, 13.107], [7.195, 4.681, 5.757], [7.486, 8.92, 6.345], [1.434, 8.998, 8.309], [0.747, 5.16, 5.245], [5.675, 8.982, 12.618], [3.81, 9.864, 5.884], [10.445, 7.094, 9.469], [8.602, 1.099, 10.575], [7.986, 8.696, 11.467], [9.791, 2.926, 11.772], [7.202, 4.192, 7.295], [10.064, 4.243, 5.907], [8.833, 8.158, 13.971], [3.208, 6.54, 11.12], [5.148, 2.332, 8.648], [7.341, 6.294, 5.696], [0.371, 0.977, 8.511], [9.064, 1.42, 12.047], [2.082, 0.113, 10.26], [2.702, 7.331, 5.372], [9.688, 4.899, 7.358], [8.979, 2.593, 8.332], [5.714, 4.137, 5.279], [9.753, 5.62, 11.702], [4.249, 1.693, 18.712], [8.506, 4.611, 9.745], [9.943, 1.676, 7.38], [3.116, 8.014, 11.854], [5.21, 1.019, 7.661], [6.298, 10.432, 10.408], [10.06, 0.851, 23.913], [5.531, 6.737, 15.28], [8.627, 1.826, 17.947], [1.31, 3.244, 21.897], [3.063, 4.661, 22.378], [1.31, 1.998, 23.485], [8.316, 7.243, 23.488], [10.036, 5.582, 18.404], [6.562, 4.662, 22.378], [8.336, 2.901, 19.867], [3.124, 7.059, 19.922], [8.312, 8.301, 19.683], [1.26, 6.743, 18.147], [3.04, 0.192, 18.248], [6.556, 7.174, 19.735], [8.322, 8.492, 21.905], [4.727, 6.991, 17.85], [1.312, 5.772, 22.098], [10.063, 9.907, 22.391], [1.314, 8.493, 21.905], [1.172, 3.03, 19.806], [9.988, 7.091, 19.923], [10.066, 8.54, 23.867], [3.062, 8.541, 23.861], [8.312, 1.996, 23.483], [3.06, 3.294, 23.853], [4.837, 4.504, 18.417], [7.935, 3.336, 16.519], [10.061, 3.292, 23.858], [4.811, 0.523, 22.094], [10.143, 9.614, 20.17], [6.898, 5.017, 16.542], [6.62, 1.903, 19.835], [3.193, 5.58, 16.482], [4.851, 8.392, 19.707], [3.009, 5.544, 18.543], [4.814, 5.776, 22.09], [9.995, 1.808, 20.09], [6.559, 3.293, 23.849], [0.333, 6.548, 15.28], [3.06, 9.91, 22.387], [6.591, 5.616, 18.429], [3.067, 6.099, 23.906], [6.574, 4.448, 20.285], [8.314, 0.519, 22.099], [8.381, 9.68, 18.235], [3.006, 4.114, 20.204], [1.374, 4.22, 18.144], [3.061, 0.853, 23.909], [8.212, 4.298, 18.473], [1.309, 0.521, 22.1], [4.809, 3.249, 21.894], [6.561, 9.91, 22.386], [6.522, 9.621, 20.225], [6.563, 6.099, 23.905], [4.789, 9.62, 18.083], [8.317, 3.244, 21.897], [8.314, 5.772, 22.094], [10.084, 0.377, 18.468], [4.958, 3.127, 19.847], [4.81, 1.999, 23.479], [4.815, 7.245, 23.484], [10.062, 6.097, 23.91], [10.063, 4.659, 22.382], [1.469, 1.4, 18.722], [1.313, 7.244, 23.489], [6.344, 2.026, 16.399], [6.564, 8.541, 23.858], [3.086, 9.672, 20.181], [4.813, 8.498, 21.902], [6.559, 0.852, 23.907], [1.29, 8.14, 19.774], [0.75, 2.307, 15.195], [3.067, 3.692, 14.358], [1.174, 8.382, 15.93], [2.345, 10.116, 12.268], [8.44, 6.846, 17.863], [3.552, 1.258, 13.025], [10.121, 4.392, 20.164], [3.959, 3.229, 12.059], [9.703, 4.631, 16.533], [1.36, 4.408, 15.557], [8.614, 6.311, 15.336], [1.673, 6.027, 11.063], [0.096, 0.08, 16.482], [4.068, 5.626, 12.158], [3.324, 7.953, 15.479], [5.667, 3.108, 13.495], [8.101, 3.939, 14.549], [4.278, 2.102, 14.972], [6.551, 0.542, 18.145], [4.614, 7.41, 13.465]]}, "structure_after_r2SCAN": {"cell_angstrom": [10.5, 10.5, 29.0], "elements": "O O O Si O O Si O O Si Si Si O O Si Si O Si O Si O Si Si Si O O Si O Si O O O Si Si O O Si O O Si O O Si O O O O O O O O O O Si O Si Si O O Si O O O O O O O O Si O O O O O O O Hf Hf Hf Hf Hf Hf O Hf O Hf O O O O Hf O Hf O O O Hf O O Hf O O O O O O Hf Hf O O O O Hf Hf O O O O O O O O O O Hf O O O O O Hf Hf Hf Hf O Hf O Hf O O O O O Hf O O Dy Dy O O O Dy O Dy Dy O O O O O O Sm Sm Dy", "tags": "10010000100000111011110111110010001010000100001011110011000110000111010121122221211111121222112222112211111121212121211121222121221122221212122111111111111111111111", "positions_angstrom": [[1.59, 8.879, 17.696], [1.394, 6.51, 7.344], [8.62, 4.161, 5.087], [0.155, 6.739, 11.013], [8.257, 10.079, 8.627], [5.277, 7.773, 5.559], [3.845, 8.242, 6.127], [9.301, 0.424, 6.525], [4.315, 2.471, 10.007], [4.896, 7.31, 8.837], [1.675, 0.043, 8.713], [8.517, 4.153, 8.215], [9.757, 8.275, 7.258], [2.667, 0.768, 7.676], [7.45, 0.722, 9.503], [8.908, 4.281, 11.237], [5.541, 7.998, 10.2], [6.628, 7.547, 6.413], [3.855, 6.282, 9.568], [6.274, 9.109, 11.164], [2.889, 0.475, 15.949], [9.116, 8.856, 12.625], [4.367, 3.67, 6.13], [4.436, 6.478, 15.947], [1.66, 9.978, 13.936], [7.432, 4.266, 11.912], [7.235, 3.318, 13.214], [-0.11, 8.096, 11.876], [2.022, 5.938, 5.962], [6.277, 7.185, 7.98], [9.509, 10.487, 12.694], [3.202, 4.806, 5.995], [3.911, 0.792, 6.665], [8.727, 9.536, 7.176], [6.729, 2.134, 9.114], [3.847, 7.892, 7.731], [1.398, 0.594, 15.133], [3.892, 2.138, 5.707], [4.679, 3.568, 7.719], [0.535, 7.675, 8.065], [0.061, 2.708, 6.256], [7.649, 1.766, 12.927], [7.195, 4.681, 5.757], [7.486, 8.92, 6.345], [1.434, 8.998, 8.309], [0.747, 5.16, 5.245], [5.304, 9.252, 12.467], [3.81, 9.864, 5.884], [10.425, 7.081, 9.456], [8.623, 1.017, 10.537], [7.772, 8.67, 11.663], [9.672, 2.9, 11.766], [7.202, 4.192, 7.295], [10.064, 4.243, 5.907], [8.868, 8.126, 14.043], [3.149, 6.457, 11.035], [5.148, 2.332, 8.648], [7.341, 6.294, 5.696], [0.371, 0.977, 8.511], [8.951, 1.386, 12.027], [2.204, 0.101, 10.225], [2.702, 7.331, 5.372], [9.688, 4.899, 7.358], [8.979, 2.593, 8.332], [5.714, 4.137, 5.279], [9.717, 5.597, 11.718], [4.481, 1.267, 18.228], [8.524, 4.657, 9.716], [9.943, 1.676, 7.38], [3.11, 7.897, 11.788], [5.21, 1.019, 7.661], [6.261, 10.457, 10.305], [10.26, 0.385, 23.535], [5.722, 6.49, 14.986], [8.898, 1.471, 17.545], [1.51, 2.779, 21.519], [3.263, 4.196, 22.0], [1.51, 1.533, 23.107], [8.516, 6.778, 23.11], [10.223, 5.202, 18.127], [6.762, 4.197, 22.0], [8.536, 2.459, 19.483], [3.33, 6.622, 19.597], [8.506, 7.896, 19.308], [1.465, 6.292, 17.866], [3.237, -0.252, 17.842], [6.743, 6.75, 19.422], [8.522, 8.027, 21.528], [4.904, 6.57, 17.546], [1.512, 5.306, 21.72], [10.263, 9.442, 22.013], [1.514, 8.028, 21.527], [1.367, 2.602, 19.437], [10.183, 6.688, 19.609], [10.266, 8.074, 23.49], [3.262, 8.076, 23.483], [8.511, 1.531, 23.105], [3.26, 2.828, 23.475], [5.02, 4.053, 18.048], [8.198, 3.06, 16.184], [10.261, 2.827, 23.48], [5.011, 0.058, 21.716], [10.369, 9.194, 19.799], [7.07, 4.704, 16.25], [6.826, 1.463, 19.42], [3.42, 5.178, 16.156], [5.048, 7.966, 19.341], [3.194, 5.12, 18.227], [5.013, 5.31, 21.712], [10.19, 1.371, 19.715], [6.759, 2.827, 23.471], [0.44, 6.35, 14.932], [3.26, 9.444, 22.009], [6.751, 5.202, 18.133], [3.266, 5.633, 23.528], [6.746, 3.984, 19.919], [8.514, 0.054, 21.721], [8.643, 9.278, 17.859], [3.212, 3.656, 19.839], [1.554, 3.802, 17.805], [3.261, 0.388, 23.531], [8.405, 3.917, 18.144], [1.509, 0.056, 21.722], [5.009, 2.784, 21.517], [6.761, 9.445, 22.009], [6.726, 9.188, 19.845], [6.763, 5.634, 23.528], [4.96, 9.16, 17.69], [8.517, 2.778, 21.519], [8.514, 5.307, 21.716], [10.313, -0.025, 18.086], [5.154, 2.656, 19.453], [5.01, 1.534, 23.101], [5.014, 6.78, 23.107], [10.262, 5.632, 23.533], [10.263, 4.194, 22.005], [1.716, 0.945, 18.443], [1.513, 6.779, 23.111], [6.593, 1.832, 16.066], [6.764, 8.076, 23.48], [3.267, 9.231, 19.791], [5.012, 8.032, 21.524], [6.759, 0.387, 23.529], [1.496, 7.738, 19.389], [0.97, 2.113, 14.981], [3.019, 3.676, 13.946], [1.302, 8.212, 15.391], [3.018, 10.135, 12.079], [8.607, 6.495, 17.584], [3.942, 1.318, 13.039], [10.304, 3.948, 19.825], [4.061, 3.268, 12.014], [9.888, 4.416, 16.247], [1.444, 4.297, 15.2], [8.723, 6.127, 15.157], [1.606, 5.984, 11.045], [0.307, -0.217, 16.069], [4.089, 5.576, 12.028], [3.462, 7.59, 15.192], [5.693, 3.412, 13.562], [8.34, 3.867, 14.275], [4.383, 2.203, 14.989], [6.763, 0.131, 17.625], [4.757, 7.3, 13.233]]}, "notes_on_the_results": {"known_limit": "Where our DFT code holds a lanthanide's 4f shell in the core, it uses pslibrary's PAW files with an added f projector. That projector was set by agreement with VASP, so a repeat in VASP isn't wholly independent. "}, "run_times": ["melt and quench of 2 cells with the learned potential PET-MAD, 64 runs (164 atoms): 2,102 to 5,793 s each on 4 vCPUs (AMD EPYC, Intel Xeon).", "r²SCAN relaxation in our DFT code, 128 runs (164 atoms): 162 to 1,256 s each on 16 vCPUs (AMD EPYC, Intel Xeon).", "HSE06 single point in our DFT code, 4 runs (164 atoms): 432 to 1,277 s each on 16 vCPUs (AMD EPYC, Intel Xeon)."]}